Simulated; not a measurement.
{"formula": "Ti5Mn24", "space_group": "I-43m", "property": "altermagnetism and spin splitting", "method": {"name": "r²SCAN", "program": "The DFT code and BoltzTraP2 26.3.1", "known_error": "Its classing of a given order agreed with a second analysis for all 137 antiferromagnets in our tests, and r²SCAN overstated the largest splitting by 40% in the one metal that we set against photoemission (Yang et al., arXiv:2405.12575)."}, "notes": ["The remaining notes are on the crystal's structure and ground state.", "r²SCAN can give a metal moments that are too large, or that the real one lacks, and can choose the wrong order.", "r²SCAN's large moments on Mn made several metals' volumes over 5% too large in our tests."], "caution": "The crystal's structure or ground state is in some doubt; see the notes after the results.", "structure": {"cell": {"a": 9.38}, "sites": [["Ti", "2a", 0, 0, 0], ["Ti", "8c", 0.1833, 0.1833, 0.1833], ["Mn", "24g", 0.0899, 0.0899, 0.7208], ["Mn", "24g", 0.1405, 0.1405, 0.4672]], "relaxed_in": "r²SCAN", "starting_structure": "a guess, made by putting other elements into another crystal's structure, and relaxing or resizing it with learned potentials"}, "values": {"is_altermagnet": true, "largest_spin_moment_within_a_sphere_μB": 3.42, "wave_type": "d", "mean_splitting_in_the_top_1_eV_of_filled_states_eV": 0.035, "mean_splitting_in_the_bottom_1_eV_of_empty_states_eV": 0.027, "largest_splitting_in_those_filled_states_eV": 0.219, "largest_spin_polarisation_of_a_current_percent": 19, "is_clearly_below_other_sorts_of_order": false, "best_other_order_less_best_altermagnet_meV_per_magnetic_atom": null}, "ground_state": {"method": "r²SCAN", "program": "dft", "energy_above_hull_meV_per_atom": 32, "magnetic_order": "antiferromagnetic"}, "notes_on_the_results": {"notes": ["In the calculated order, spins are opposed in 2/3 of the Mn1–Mn1 pairs at 2.38 Å and in all of the Mn1–Mn2 pairs at 2.47 Å. An element's sites are numbered as they come in the structure. The real crystal's pattern can be another.", "It is an altermagnet, of d-wave type. No translation or inversion takes one spin's atoms to the other's, but a fourfold rotoinversion does. So the two spins' bands are split, with a sign that changes across two surfaces through Γ. Of the orders that were searched, the best that isn't an altermagnet came out no higher than it. An order that alternates from cell to cell is no altermagnet. For each of the 3 distinct ways to double the cell, the one that is most like this order was also run, with no atom moved from this order's own relaxed structure. The lowest of those, which alternates across the (110) planes, lies 35 meV per Mn higher.", "The splittings leave out spin–orbit coupling, and are between each band and the same band of the other spin at its k-point. A mean splitting is over a mesh of 251 k-points that is skewed to keep off the planes where symmetry allows no splitting. The largest splitting found in the top 1 eV of the filled states is 0.22 eV, between −0.60 and −0.39 eV from the Fermi level, at a point near k = (0.54, 0.45, 0.16). Bands are paired in order of energy, which understates a splitting where they cross. By BoltzTraP2, at 300 K and with one relaxation time for both spins, a current is polarised by up to 19%, one way along [1 1 0] and the other way along [1 −1 0]. Here k is in the reciprocal axes of the conventional cell.", "The remaining notes are on the crystal's structure and ground state.", "The crystal lies 32 meV per atom above another structure of this formula, one built by analogy with a form of Ti₅Re₂₄, in space group I-42m.", "A non-collinear magnetic order, of which none was calculated, is likely to be lower.", "In its magnetic order, a distortion strains the crystal by up to 0.9% and shifts atoms by up to 0.07 Å, which is averaged out in the structure that is given."]}, "run_times": {"this_property": ["r²SCAN single point with band energies (29 atoms, 6×6×6 k-mesh, bands at 125 k-points, spin-polarised): 7.8 min on 16 vCPUs (Intel Xeon).", "BoltzTraP2, band interpolation and Boltzmann transport for one spin (29 atoms, 19 bands, 95 irreducible k-points): 4 s on 16 vCPUs (Intel Xeon).", "r²SCAN single point, 4 runs (spin-polarised): from 73 s (29 atoms, 128 k-points) to 7.5 min (58 atoms, 64 k-points) on 16 vCPUs (Intel Xeon), summing to 18 min.", "Together these used 7.0 vCPU-hours."]}}